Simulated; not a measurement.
{"formula": "Ag2Mo3Te3O16", "space_group": "C2", "property": "second-order optical susceptibility", "method": {"name": "r²SCAN perturbation theory to third order, for the electrons at low frequency with the ions held", "program": "The DFT code, with our own scripts for the figures over directions", "known_error": "In our tests on 17 crystals with gaps over 1.5 eV in r²SCAN, a main entry was typically 15% from the one measured with infrared light and at worst 3 times it, in NaNO₂, and small entries were far rougher."}, "notes": ["The response has local fields but no excitons, and keeps r²SCAN's own gap, which is about 2.3 eV on its k-mesh, though a mesh can miss the band edges.", "d is half of χ⁽²⁾, in Voigt's notation with x along a, y along b and z normal to both. Symmetry, and Kleinman's at low frequency, gives the entries that aren't listed, and all change sign in the inverted crystal.", "A powder's d is Kurtz and Perry's root mean square over orientations, which ignores phase matching. The largest d is a size, without its sign.", "Miller's ratio is the powder's d over the cube of the mean linear susceptibility.", "The values leave out spin–orbit coupling.", "The remaining notes are on the crystal's structure and ground state.", "r²SCAN puts Cu's and Ag's filled d levels too high, so such a compound's gap is typically 0.8 to 1.5 eV too narrow, and can close."], "caution": "Some of these results are doubtful; see the notes after them.", "structure": {"cell": {"a": 10.342, "b": 11.291, "c": 7.426, "beta": 127.8}, "sites": [["Ag", "2a", 0, 0, 0], ["Ag", "2b", 0, 0.4382, 0.5], ["Mo", "2a", 0, 0.5311, 0], ["Mo", "4c", 0.2258, 0.6935, 0.4706], ["Te", "2b", 0, 0.942, 0.5], ["Te", "4c", 0.2256, 0.7764, 1.0007], ["O", "4c", 0.0297, 0.6843, 0.8385], ["O", "4c", 0.0547, 0.4366, 0.8721], ["O", "4c", 0.0649, 0.2036, 0.3521], ["O", "4c", 0.1077, 0.9186, 0.8387], ["O", "4c", 0.161, 0.8304, 0.5577], ["O", "4c", 0.1973, 0.5911, 0.6166], ["O", "4c", 0.2141, 0.5794, 0.2598], ["O", "4c", 0.2323, 0.8232, 0.246]], "relaxed_in": "r²SCAN", "starting_structure": "a measured one from the Crystallography Open Database"}, "values": {"powder_d_pm_per_V": 5.06, "largest_d_with_pump_and_harmonic_polarised_alike_pm_per_V": 8.62, "light_polarised_for_that_d": "at θ = 69° from z and φ = 47° from x", "d_pm_per_V": {"d22": 5.29, "d16": 4.7, "d14": 2.9, "d23": 1.23}, "refractive_indices_for_light_polarised": {"along b": 2.136, "at θ = 50° from z and φ = 0° from x": 2.176, "at θ = 40° from z and φ = 180° from x": 2.262}, "miller_ratio_pm_per_V": 0.092}, "ground_state": {"method": "r²SCAN", "program": "dft", "energy_above_hull_meV_per_atom": 8, "magnetic_order": "none"}, "notes_on_the_results": {"notes": ["A vibration at Γ is imaginary, at 28i cm⁻¹, so in r²SCAN the crystal would distort, unless zero-point motion or heat holds it. The values are for the structure as it stands."]}, "run_times": {"this_property": ["r²SCAN DFPT Raman tensors and χ⁽²⁾ with their ground state (24 atoms, 3×3×3 k-mesh, further k-points of its own for the field's response): 5.8 min on 16 vCPUs (Intel Xeon)."]}}